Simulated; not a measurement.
{"material": "amorphous Al₀.₉Sr₀.₁O₁.₄₅ on Si", "family": "amorphous insulators on silicon, germanium and other cubic channels", "design": {"channel": "Si", "host": "Al", "guest": "Sr", "share": 0.1, "nitrogen": 0}, "what": "one periodic stack of amorphous Al₀.₉Sr₀.₁O₁.₄₅ and Si(001), with two interfaces", "formula": "Al48Sr5O93Si88", "method": "A stack is periodic, with two abrupt interfaces on Si(001), and has no native oxide, interlayer, hydrogen or fixed charge. The insulator has just enough extra anions to take the electrons of the faces' cut bonds. The insulator was melted and quenched between the faces by the learned potential PET-MAD, with every mass set to 25 u, under restraints that keep the channel whole, its back bonds free of anions, the anions apart and the film unpolarised. Then r²SCAN relaxed it for up to about eight steps at one k-point, with the channel's inner planes held, and lined up the two sides by the potentials at their atoms. The insulator's edges are medians over 6 cells of the glass alone, which PET-MAD quenched and r²SCAN relaxed. They are from PBE0 with 1/ε∞ of exact exchange, in one snapshot of PET-MAD's zero-point and 300 K vibrations. The channel's edges are HSE06's at r²SCAN's lattice, with the valence edge raised as spin–orbit coupling raises r²SCAN's. The code is our DFT code, but for the channel's lattice and spin–orbit shift and the glass's ε∞, which are VASP's.", "check_against_measurements": {"summary": "This method failed its check, against internal photoemission from one group on 12 channels and photoemission from seven groups on silicon. Between channels, a change in the insulator's conduction edge over the channel's valence edge was 0.68 eV off (root mean square), where 0.5 was allowed and predicting no change gives 0.70. A change of insulator was 0.69 eV off for electrons, against 0.64, and 0.87 for holes, against 0.92. Without silica, both were about twice as far off as predicting no change. Against internal photoemission, the conduction edges of insulators other than silica lay 0.5 eV too low on silicon, on average, and 0.5 eV too high on germanium. Barriers for holes were 0.7 eV too high on average, and Al₂O₃'s and HfO₂'s on silicon 0.9 to 2.3 eV too high. Nine of the alloy channels weren't compared, SiGe among them. The channel's gap, which the barrier for electrons subtracts, is unchecked, as are the density, the permittivity and the bonds.", "properties": {}}, "caveats": ["The potential feels no long-range field, and it sets where the ions near the interface end up, and so the interface's dipole. Melting eight pairs again in r²SCAN moved their mean barriers by up to 0.7 eV, and the standard errors leave that out.", "A stack has a gap if r²SCAN gives it over 0.3 eV at its one k-point. The others are averaged in, and the mean is unsound if they are the majority.", "By our own rule, a cell is partly crystallised if its cations' strongest Bragg peak is over half a perfect crystal's. Glassy ones have 0.15 to 0.4 of it, and some lie between.", "The hybrid's gaps of these glasses can miss those of real films by about 2 eV either way. Silica's is 9.9 eV against a measured 8.9 (Afanas'ev and Stesmans, 2000)."], "why_null": "On silicon, melts by this potential put the conduction edges of Al₂O₃, AlN and ZrO₂ 0.9 to 1.7 eV below those from internal photoemission, so such melts' barriers are left null where the cations are mostly Al or mostly Zr.", "against_photoemission": "This very pair wasn't compared. In the check's Al₂O₃ on Si, the insulator's conduction edge over the channel's valence edge is 1.37 eV below the median of 4 series of measurements (whose values span 0.6 eV), and the barrier for holes is 1.87 eV above the median of 6 series of measurements (whose values span 1.0 eV). This design may miss by another amount.", "this_stack": {"electron_barrier_ev": null, "hole_barrier_ev": null, "r2scan_gap_at_one_k_point_ev": 1.207}, "mean_of_all_stacks": {"electron_barrier_ev": null, "hole_barrier_ev": null, "percent_with_a_gap": 100.0}, "partly_crystallised": false, "strongest_bragg_peak_of_the_cations": 0.279, "mean_atom_of_the_channel_faces": {"bonds_to_insulator_anions": 2.0, "bonds_to_insulator_cations": 0.0, "bonds_along_the_face": 0.0, "share_with_under_four_bonds": 0.0}, "largest_force_left_ev_angstrom": 0.106, "quench_ps": 13.8, "structure_from_learned_potential": {"lattice_angstrom": [[10.88, 0.0, 0.0], [0.0, 10.88, 0.0], [0.0, 0.0, 30.244]], "sites_fractional": [["Si", 0.0258, 0.01, 0.4554], ["Si", 0.2295, 0.2208, 0.4482], ["Si", 0.9794, 0.4793, 0.4545], ["Si", 0.2897, 0.7715, 0.4536], ["Si", 0.4848, 0.9891, 0.4509], ["Si", 0.7687, 0.2696, 0.4525], ["Si", 0.5252, 0.5292, 0.4408], ["Si", 0.7289, 0.7319, 0.4521], ["Si", 0.1257, 0.3771, 0.4085], ["Si", 0.3762, 0.1226, 0.4039], ["Si", 0.1319, 0.8697, 0.4093], ["Si", 0.3813, 0.6377, 0.4009], ["Si", 0.6309, 0.3729, 0.4037], ["Si", 0.8778, 0.1197, 0.4104], ["Si", 0.6266, 0.8775, 0.4068], ["Si", 0.8781, 0.6265, 0.4084], ["Si", 0.9997, 0.2493, 0.3622], ["Si", 0.2479, 0.9969, 0.3603], ["Si", 0.0029, 0.7504, 0.3625], ["Si", 0.2506, 0.5021, 0.3615], ["Si", 0.5005, 0.2507, 0.36], ["Si", 0.7524, 0.0021, 0.3621], ["Si", 0.5063, 0.7588, 0.3577], ["Si", 0.7552, 0.5026, 0.3602], ["Si", 0.125, 0.125, 0.3148], ["Si", 0.375, 0.375, 0.3148], ["Si", 0.125, 0.625, 0.3148], ["Si", 0.375, 0.875, 0.3148], ["Si", 0.625, 0.125, 0.3148], ["Si", 0.875, 0.375, 0.3148], ["Si", 0.625, 0.625, 0.3148], ["Si", 0.875, 0.875, 0.3148], ["Si", 0.0, 0.0, 0.2698], ["Si", 0.25, 0.25, 0.2698], ["Si", 0.0, 0.5, 0.2698], ["Si", 0.25, 0.75, 0.2698], ["Si", 0.5, 0.0, 0.2698], ["Si", 0.75, 0.25, 0.2698], ["Si", 0.5, 0.5, 0.2698], ["Si", 0.75, 0.75, 0.2698], ["Si", 0.125, 0.375, 0.2248], ["Si", 0.375, 0.125, 0.2248], ["Si", 0.125, 0.875, 0.2248], ["Si", 0.375, 0.625, 0.2248], ["Si", 0.625, 0.375, 0.2248], ["Si", 0.875, 0.125, 0.2248], ["Si", 0.625, 0.875, 0.2248], ["Si", 0.875, 0.625, 0.2248], ["Si", 0.0, 0.25, 0.1799], ["Si", 0.25, 0.0, 0.1799], ["Si", 0.0, 0.75, 0.1799], ["Si", 0.25, 0.5, 0.1799], ["Si", 0.5, 0.25, 0.1799], ["Si", 0.75, 0.0, 0.1799], ["Si", 0.5, 0.75, 0.1799], ["Si", 0.75, 0.5, 0.1799], ["Si", 0.125, 0.125, 0.1349], ["Si", 0.375, 0.375, 0.1349], ["Si", 0.125, 0.625, 0.1349], ["Si", 0.375, 0.875, 0.1349], ["Si", 0.625, 0.125, 0.1349], ["Si", 0.875, 0.375, 0.1349], ["Si", 0.625, 0.625, 0.1349], ["Si", 0.875, 0.875, 0.1349], ["Si", 0.9992, 0.9996, 0.0877], ["Si", 0.2587, 0.2424, 0.0893], ["Si", 0.0015, 0.4979, 0.0908], ["Si", 0.2487, 0.7502, 0.0876], ["Si", 0.4995, 0.0001, 0.0876], ["Si", 0.7541, 0.2459, 0.0872], ["Si", 0.4997, 0.4975, 0.0899], ["Si", 0.7462, 0.7537, 0.0932], ["Si", 0.1313, 0.3712, 0.0484], ["Si", 0.3786, 0.1176, 0.0378], ["Si", 0.1222, 0.8733, 0.0405], ["Si", 0.3678, 0.6138, 0.044], ["Si", 0.6279, 0.3753, 0.0441], ["Si", 0.8748, 0.1187, 0.0385], ["Si", 0.6266, 0.8709, 0.0453], ["Si", 0.8664, 0.6253, 0.0514], ["Si", 0.0234, 0.2435, 0.0015], ["Si", 0.2153, 0.0252, 0.9931], ["Si", 0.9772, 0.7463, 0.0036], ["Si", 0.2693, 0.4617, 0.9969], ["Si", 0.4939, 0.2683, 0.9974], ["Si", 0.7726, 0.956, 0.996], ["Si", 0.5102, 0.7283, 0.0054], ["Si", 0.7225, 0.5349, 0.003], ["O", 0.9367, 0.2603, 0.8324], ["Al", 0.6168, 0.4921, 0.6723], ["O", 0.4093, 0.6292, 0.5825], ["Al", 0.9722, 0.497, 0.9514], ["O", 0.2557, 0.0293, 0.6571], ["O", 0.4005, 0.9752, 0.8149], ["Al", 0.2612, 0.0362, 0.801], ["Al", 0.375, 0.3801, 0.5152], ["O", 0.6252, 0.8194, 0.7255], ["O", 0.8653, 0.4642, 0.7636], ["O", 0.2165, 0.5694, 0.8652], ["O", 0.9431, 0.5028, 0.8918], ["O", 0.6572, 0.3248, 0.6892], ["O", 0.2824, 0.2507, 0.5002], ["O", 0.0708, 0.3005, 0.5627], ["O", 0.26, 0.7057, 0.4997], ["O", 0.151, 0.6179, 0.5792], ["O", 0.8047, 0.8187, 0.661], ["O", 0.2385, 0.9694, 0.9405], ["Al", 0.9909, 0.2202, 0.6072], ["Sr", 0.3009, 0.585, 0.6648], ["O", 0.9213, 0.6723, 0.7331], ["O", 0.4752, 0.0253, 0.9188], ["O", 0.9928, 0.0354, 0.919], ["Al", 0.278, 0.4312, 0.8937], ["O", 0.1806, 0.5963, 0.7362], ["O", 0.6981, 0.6155, 0.8693], ["O", 0.4795, 0.2479, 0.7574], ["O", 0.026, 0.4381, 0.6929], ["O", 0.3343, 0.4513, 0.7895], ["Al", 0.0657, 0.4829, 0.8558], ["O", 0.9245, 0.8192, 0.576], ["Al", 0.7215, 0.9047, 0.7634], ["Al", 0.24, 0.7749, 0.7445], ["O", 0.5608, 0.2462, 0.9501], ["O", 0.0033, 0.6663, 0.6498], ["Al", 0.7879, 0.5749, 0.7325], ["O", 0.7911, 0.0801, 0.6665], ["O", 0.5587, 0.9242, 0.6518], ["O", 0.7278, 0.2627, 0.797], ["O", 0.4968, 0.3092, 0.5423], ["O", 0.0234, 0.6407, 0.9689], ["O", 0.607, 0.8828, 0.8642], ["Al", 0.7852, 0.2342, 0.8523], ["O", 0.9981, 0.9614, 0.5043], ["O", 0.2372, 0.7314, 0.8023], ["Sr", 0.5539, 0.4993, 0.8185], ["Al", 0.0836, 0.473, 0.5556], ["Al", 0.035, 0.9633, 0.5604], ["O", 0.2543, 0.4585, 0.5399], ["Al", 0.9336, 0.5063, 0.6486], ["O", 0.3848, 0.7407, 0.7208], ["Sr", 0.9764, 0.8185, 0.807], ["O", 0.7562, 0.7829, 0.7989], ["O", 0.9848, 0.9473, 0.6685], ["Al", 0.2864, 0.6208, 0.5467], ["O", 0.2572, 0.1982, 0.7971], ["Al", 0.6465, 0.7991, 0.6669], ["O", 0.1226, 0.125, 0.4623], ["Al", 0.8543, 0.9759, 0.9059], ["Al", 0.468, 0.8462, 0.8367], ["O", 0.3694, 0.7989, 0.8813], ["O", 0.1426, 0.8607, 0.594], ["Al", 0.0464, 0.7272, 0.5981], ["O", 0.7731, 0.7902, 0.498], ["O", 0.4612, 0.4544, 0.6928], ["Al", 0.7758, 0.5032, 0.8972], ["Sr", 0.456, 0.9922, 0.7148], ["O", 0.6308, 0.6187, 0.4633], ["Al", 0.559, 0.601, 0.5969], ["O", 0.1298, 0.1462, 0.9845], ["O", 0.4466, 0.2082, 0.66], ["O", 0.6141, 0.6295, 0.9859], ["O", 0.7114, 0.9215, 0.5847], ["O", 0.1745, 0.0663, 0.5639], ["Al", 0.4876, 0.2766, 0.6026], ["O", 0.9518, 0.5027, 0.5907], ["Al", 0.5875, 0.1774, 0.5274], ["Al", 0.234, 0.7334, 0.8618], ["O", 0.5789, 0.6533, 0.6531], ["O", 0.4337, 0.799, 0.9683], ["O", 0.1044, 0.2296, 0.6495], ["Al", 0.6134, 0.0312, 0.8923], ["Al", 0.0224, 0.5303, 0.7441], ["O", 0.5863, 0.1446, 0.586], ["Al", 0.957, 0.7831, 0.6882], ["O", 0.0605, 0.5481, 0.8039], ["O", 0.2167, 0.4729, 0.9459], ["Al", 0.8855, 0.306, 0.7743], ["O", 0.1163, 0.8285, 0.8746], ["Al", 0.5481, 0.2935, 0.8961], ["O", 0.4319, 0.3986, 0.8837], ["Al", 0.1205, 0.9791, 0.8944], ["Al", 0.2246, 0.567, 0.792], ["Al", 0.3199, 0.3088, 0.7632], ["O", 0.727, 0.9862, 0.9449], ["O", 0.0692, 0.104, 0.7226], ["O", 0.1367, 0.0603, 0.8412], ["O", 0.5617, 0.177, 0.8541], ["Al", 0.7693, 0.7898, 0.5553], ["O", 0.8807, 0.2289, 0.721], ["Sr", 0.7769, 0.442, 0.5484], ["Al", 0.0789, 0.2729, 0.7092], ["O", 0.4415, 0.4788, 0.4804], ["Al", 0.2718, 0.2026, 0.6541], ["O", 0.5362, 0.0622, 0.4935], ["O", 0.7063, 0.3594, 0.8822], ["O", 0.6279, 0.5749, 0.7411], ["O", 0.7183, 0.2409, 0.5029], ["Al", 0.9122, 0.0593, 0.7097], ["O", 0.3844, 0.8847, 0.4656], ["O", 0.7995, 0.5088, 0.9558], ["O", 0.9399, 0.0669, 0.5925], ["O", 0.7848, 0.5284, 0.6752], ["O", 0.575, 0.4354, 0.613], ["O", 0.866, 0.3069, 0.6283], ["O", 0.2559, 0.2838, 0.709], ["Al", 0.7247, 0.7711, 0.8552], ["O", 0.7666, 0.0867, 0.874], ["O", 0.4117, 0.954, 0.581], ["O", 0.8697, 0.9525, 0.7498], ["O", 0.8662, 0.3804, 0.4658], ["O", 0.878, 0.8491, 0.9843], ["Al", 0.7853, 0.2424, 0.6724], ["O", 0.2454, 0.9522, 0.7498], ["O", 0.3158, 0.2545, 0.5977], ["O", 0.383, 0.3669, 0.9884], ["Al", 0.5911, 0.1703, 0.795], ["Al", 0.1409, 0.976, 0.6978], ["O", 0.4985, 0.7158, 0.804], ["O", 0.6243, 0.0312, 0.7708], ["Al", 0.8435, 0.9609, 0.6269], ["Al", 0.1054, 0.2306, 0.8229], ["O", 0.0617, 0.3154, 0.7687], ["Al", 0.2653, 0.9678, 0.5992], ["O", 0.1554, 0.3477, 0.8636], ["O", 0.6911, 0.6509, 0.5695], ["Al", 0.503, 0.303, 0.7019], ["Al", 0.5599, 0.9835, 0.5985], ["O", 0.982, 0.3422, 0.9641], ["O", 0.1159, 0.8141, 0.7095], ["Al", 0.2097, 0.2188, 0.5536], ["Al", 0.5265, 0.7045, 0.7471], ["O", 0.855, 0.8373, 0.8779], ["Al", 0.3885, 0.9, 0.9284], ["O", 0.0186, 0.5156, 0.5042]]}, "structure_after_r2scan": {"lattice_angstrom": [[10.88, 0.0, 0.0], [0.0, 10.88, 0.0], [0.0, 0.0, 30.244]], "sites_fractional": [["Si", 0.0236, 0.0122, 0.4545], ["Si", 0.2276, 0.2211, 0.4474], ["Si", 0.9789, 0.4796, 0.4516], ["Si", 0.2885, 0.774, 0.4525], ["Si", 0.4838, 0.9902, 0.4507], ["Si", 0.7658, 0.2706, 0.4504], ["Si", 0.5263, 0.5304, 0.441], ["Si", 0.7307, 0.7315, 0.4511], ["Si", 0.1272, 0.3777, 0.4076], ["Si", 0.3758, 0.1233, 0.4039], ["Si", 0.1306, 0.8712, 0.4094], ["Si", 0.3819, 0.639, 0.4013], ["Si", 0.6276, 0.3734, 0.4031], ["Si", 0.8759, 0.1194, 0.4099], ["Si", 0.6257, 0.8776, 0.4072], ["Si", 0.8786, 0.6282, 0.407], ["Si", 0.9995, 0.2488, 0.3619], ["Si", 0.2478, 0.997, 0.3601], ["Si", 0.0037, 0.7518, 0.3616], ["Si", 0.2523, 0.503, 0.361], ["Si", 0.4994, 0.2502, 0.3594], ["Si", 0.7516, 0.001, 0.3616], ["Si", 0.5061, 0.7591, 0.3576], ["Si", 0.7543, 0.5026, 0.3597], ["Si", 0.125, 0.125, 0.3148], ["Si", 0.375, 0.375, 0.3148], ["Si", 0.125, 0.625, 0.3148], ["Si", 0.375, 0.875, 0.3148], ["Si", 0.625, 0.125, 0.3148], ["Si", 0.875, 0.375, 0.3148], ["Si", 0.625, 0.625, 0.3148], ["Si", 0.875, 0.875, 0.3148], ["Si", 0.0, 0.0, 0.2698], ["Si", 0.25, 0.25, 0.2698], ["Si", 0.0, 0.5, 0.2698], ["Si", 0.25, 0.75, 0.2698], ["Si", 0.5, 0.0, 0.2698], ["Si", 0.75, 0.25, 0.2698], ["Si", 0.5, 0.5, 0.2698], ["Si", 0.75, 0.75, 0.2698], ["Si", 0.125, 0.375, 0.2248], ["Si", 0.375, 0.125, 0.2248], ["Si", 0.125, 0.875, 0.2248], ["Si", 0.375, 0.625, 0.2248], ["Si", 0.625, 0.375, 0.2248], ["Si", 0.875, 0.125, 0.2248], ["Si", 0.625, 0.875, 0.2248], ["Si", 0.875, 0.625, 0.2248], ["Si", 0.0, 0.25, 0.1799], ["Si", 0.25, 0.0, 0.1799], ["Si", 0.0, 0.75, 0.1799], ["Si", 0.25, 0.5, 0.1799], ["Si", 0.5, 0.25, 0.1799], ["Si", 0.75, 0.0, 0.1799], ["Si", 0.5, 0.75, 0.1799], ["Si", 0.75, 0.5, 0.1799], ["Si", 0.125, 0.125, 0.1349], ["Si", 0.375, 0.375, 0.1349], ["Si", 0.125, 0.625, 0.1349], ["Si", 0.375, 0.875, 0.1349], ["Si", 0.625, 0.125, 0.1349], ["Si", 0.875, 0.375, 0.1349], ["Si", 0.625, 0.625, 0.1349], ["Si", 0.875, 0.875, 0.1349], ["Si", 0.9984, 0.0001, 0.0876], ["Si", 0.2581, 0.2433, 0.0891], ["Si", 0.0007, 0.4985, 0.0909], ["Si", 0.2481, 0.7507, 0.0876], ["Si", 0.4986, 0.0008, 0.0878], ["Si", 0.7531, 0.2467, 0.0874], ["Si", 0.4981, 0.4984, 0.0897], ["Si", 0.745, 0.7541, 0.0932], ["Si", 0.1295, 0.3725, 0.0483], ["Si", 0.3775, 0.1181, 0.0373], ["Si", 0.1204, 0.8731, 0.0403], ["Si", 0.3657, 0.6147, 0.0435], ["Si", 0.6264, 0.3757, 0.044], ["Si", 0.8725, 0.1192, 0.0385], ["Si", 0.6238, 0.871, 0.0454], ["Si", 0.865, 0.6248, 0.0514], ["Si", 0.0211, 0.2444, 0.0018], ["Si", 0.2119, 0.027, 0.9934], ["Si", 0.9736, 0.7475, 0.0037], ["Si", 0.2671, 0.4626, 0.9968], ["Si", 0.4914, 0.2702, 0.9971], ["Si", 0.7697, 0.9566, 0.9965], ["Si", 0.5081, 0.7295, 0.0051], ["Si", 0.7191, 0.5368, 0.0033], ["O", 0.9311, 0.2636, 0.832], ["Al", 0.6105, 0.4959, 0.6714], ["O", 0.4002, 0.6325, 0.5828], ["Al", 0.9675, 0.4982, 0.9517], ["O", 0.2501, 0.0327, 0.6561], ["O", 0.3941, 0.9773, 0.8132], ["Al", 0.2535, 0.0383, 0.8006], ["Al", 0.3711, 0.3848, 0.5144], ["O", 0.6185, 0.8234, 0.7249], ["O", 0.8599, 0.4673, 0.7626], ["O", 0.211, 0.5735, 0.8646], ["O", 0.9382, 0.5042, 0.8919], ["O", 0.651, 0.3284, 0.6883], ["O", 0.2793, 0.2543, 0.4992], ["O", 0.067, 0.3048, 0.5622], ["O", 0.2551, 0.7085, 0.4986], ["O", 0.1424, 0.6211, 0.5773], ["O", 0.7985, 0.8226, 0.6601], ["O", 0.2334, 0.9708, 0.9408], ["Al", 0.9878, 0.226, 0.607], ["Sr", 0.2929, 0.5874, 0.664], ["O", 0.9161, 0.6756, 0.7319], ["O", 0.4692, 0.0276, 0.9183], ["O", 0.9873, 0.0386, 0.9192], ["Al", 0.273, 0.4357, 0.8932], ["O", 0.1746, 0.6001, 0.7359], ["O", 0.6954, 0.6196, 0.8688], ["O", 0.4744, 0.2519, 0.757], ["O", 0.0213, 0.4404, 0.6924], ["O", 0.3281, 0.4544, 0.7889], ["Al", 0.0597, 0.4859, 0.8555], ["O", 0.9174, 0.8264, 0.5763], ["Al", 0.7153, 0.9079, 0.7628], ["Al", 0.2328, 0.7767, 0.7434], ["O", 0.558, 0.2493, 0.9494], ["O", 0.9949, 0.6653, 0.6478], ["Al", 0.7825, 0.5778, 0.7313], ["O", 0.7888, 0.0857, 0.665], ["O", 0.5546, 0.9297, 0.6516], ["O", 0.7217, 0.267, 0.7972], ["O", 0.4917, 0.3114, 0.5413], ["O", 0.0183, 0.6431, 0.9681], ["O", 0.6008, 0.8871, 0.8631], ["Al", 0.7795, 0.2384, 0.8523], ["O", 0.9943, 0.964, 0.5035], ["O", 0.23, 0.7345, 0.8017], ["Sr", 0.5506, 0.5032, 0.8179], ["Al", 0.0762, 0.4762, 0.5539], ["Al", 0.0305, 0.9686, 0.5596], ["O", 0.2481, 0.4619, 0.5384], ["Al", 0.9235, 0.4979, 0.6462], ["O", 0.3792, 0.7455, 0.7202], ["Sr", 0.9704, 0.8231, 0.8063], ["O", 0.7502, 0.7866, 0.7984], ["O", 0.9786, 0.9487, 0.6678], ["Al", 0.2796, 0.6241, 0.5457], ["O", 0.2512, 0.2, 0.7964], ["Al", 0.6409, 0.8032, 0.6663], ["O", 0.1205, 0.1267, 0.4621], ["Al", 0.8484, 0.98, 0.9064], ["Al", 0.4618, 0.8496, 0.8358], ["O", 0.3634, 0.8032, 0.8805], ["O", 0.1369, 0.864, 0.5927], ["Al", 0.0391, 0.7303, 0.5971], ["O", 0.7753, 0.7879, 0.4975], ["O", 0.4555, 0.4586, 0.6924], ["Al", 0.7712, 0.5069, 0.8975], ["Sr", 0.4478, 0.9938, 0.7147], ["O", 0.6379, 0.6134, 0.4639], ["Al", 0.5512, 0.6055, 0.5962], ["O", 0.1279, 0.1484, 0.9839], ["O", 0.4421, 0.2117, 0.6592], ["O", 0.6122, 0.6312, 0.9853], ["O", 0.706, 0.928, 0.5838], ["O", 0.1701, 0.0713, 0.5631], ["Al", 0.4839, 0.2814, 0.6016], ["O", 0.9416, 0.5051, 0.5877], ["Al", 0.5852, 0.1818, 0.5267], ["Al", 0.2278, 0.7379, 0.8611], ["O", 0.5733, 0.6576, 0.6524], ["O", 0.4324, 0.7992, 0.9673], ["O", 0.1029, 0.2358, 0.6486], ["Al", 0.6064, 0.0356, 0.8914], ["Al", 0.0163, 0.5343, 0.743], ["O", 0.5829, 0.1495, 0.5854], ["Al", 0.9519, 0.783, 0.6861], ["O", 0.0545, 0.55, 0.8033], ["O", 0.2135, 0.4761, 0.9458], ["Al", 0.8805, 0.3094, 0.7742], ["O", 0.1105, 0.8333, 0.8737], ["Al", 0.5425, 0.2977, 0.8957], ["O", 0.4268, 0.4027, 0.8828], ["Al", 0.1147, 0.9825, 0.8946], ["Al", 0.2182, 0.57, 0.7917], ["Al", 0.3148, 0.3114, 0.763], ["O", 0.7228, 0.9883, 0.9456], ["O", 0.063, 0.1081, 0.7202], ["O", 0.13, 0.0645, 0.8413], ["O", 0.5557, 0.1806, 0.8538], ["Al", 0.763, 0.7967, 0.5546], ["O", 0.8718, 0.2296, 0.722], ["Sr", 0.7739, 0.4675, 0.5378], ["Al", 0.076, 0.2768, 0.7085], ["O", 0.4426, 0.4854, 0.4815], ["Al", 0.2686, 0.2061, 0.6533], ["O", 0.5359, 0.0633, 0.4935], ["O", 0.6999, 0.3644, 0.8814], ["O", 0.6228, 0.5789, 0.7403], ["O", 0.7135, 0.2484, 0.5011], ["Al", 0.9062, 0.0623, 0.709], ["O", 0.3836, 0.8859, 0.4657], ["O", 0.7948, 0.5087, 0.9558], ["O", 0.9362, 0.073, 0.592], ["O", 0.7781, 0.5308, 0.6743], ["O", 0.567, 0.4404, 0.6123], ["O", 0.8696, 0.3166, 0.6317], ["O", 0.2527, 0.2857, 0.7087], ["Al", 0.7193, 0.7756, 0.8548], ["O", 0.7602, 0.0916, 0.8746], ["O", 0.4071, 0.9583, 0.581], ["O", 0.8634, 0.956, 0.7492], ["O", 0.8651, 0.3812, 0.4622], ["O", 0.8741, 0.8496, 0.9841], ["Al", 0.7808, 0.247, 0.673], ["O", 0.234, 0.9541, 0.7495], ["O", 0.3119, 0.259, 0.597], ["O", 0.3804, 0.3679, 0.9871], ["Al", 0.5855, 0.1739, 0.7946], ["Al", 0.1341, 0.978, 0.6964], ["O", 0.4927, 0.7188, 0.8033], ["O", 0.619, 0.0354, 0.7701], ["Al", 0.8396, 0.9643, 0.6259], ["Al", 0.1004, 0.234, 0.8226], ["O", 0.0561, 0.3162, 0.7681], ["Al", 0.2597, 0.9713, 0.598], ["O", 0.1509, 0.3517, 0.863], ["O", 0.6808, 0.6599, 0.5683], ["Al", 0.497, 0.307, 0.7012], ["Al", 0.5552, 0.9892, 0.5983], ["O", 0.9789, 0.3432, 0.9643], ["O", 0.1135, 0.8145, 0.7061], ["Al", 0.2061, 0.2238, 0.5528], ["Al", 0.5205, 0.7075, 0.7463], ["O", 0.8491, 0.8439, 0.8768], ["Al", 0.3837, 0.9015, 0.9284], ["O", 0.0109, 0.5176, 0.5022]]}, "definitions": "The barrier for holes is the channel's valence edge less the insulator's, and that for electrons is the insulator's conduction edge less the channel's. By our own rule, the glass's valence edge passes over one filled level for every 20 anions, which in oxides usually puts it 0.2 to 0.7 eV under the highest, and with nitrogen can put it further. Its conduction edge passes over up to as many empty levels that are spread over fewer than ten atoms.", "run_times": ["r²SCAN and HSE06 on the channel's crystal in our DFT code (8 atoms): 26 s on 16 vCPUs (Intel Xeon).", "melt, quench and vibrations of the glass with PET-MAD, 6 runs (120 atoms): 1,367 to 4,129 s each on 4 vCPUs (AMD EPYC, Intel Xeon).", "r²SCAN relaxation of the glass in our DFT code, 6 runs (120 atoms): 89 to 369 s each on 16 vCPUs (AMD EPYC, Intel Xeon).", "levels of the glass in our DFT code, once with HSE06 and twice with dielectric-dependent PBE0, 6 runs (120 atoms): 145 to 418 s each on 16 vCPUs (AMD EPYC, Intel Xeon).", "melt and quench of the insulator on the channel with PET-MAD, 10 runs (234 atoms): 518 to 1,430 s each on 16 vCPUs (AMD EPYC, Intel Xeon).", "r²SCAN relaxation of the stack in our DFT code, 10 runs (234 atoms): 110 to 267 s each on 16 vCPUs (Intel Xeon)."]}